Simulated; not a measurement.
{"film": "Ir", "face": "Ir(211)", "precursor": "Ir(EtCp)(cod)", "co_reactants": ["H2O"], "abbreviations": {"EtCpH": "1-ethylcyclopentadiene, C7H10", "EtCp": "ethylcyclopentadienyl, C7H9", "cod": "1,5-cyclooctadiene, C8H12"}, "about": "A calculated cycle of thermal atomic layer deposition (ALD), in growth on one face of the film itself, so it says nothing of nucleation on another material. Its values are calculated, and use a measurement only where they say so. The precursor and the process may never have been tried, and volatility wasn't calculated. * marks an adsorbed species, (g) a gas and (s) a solid. Formulas show which atoms are joined, and no multiple bonds.", "caveat": "In rev-vdW-DF2's tests of this slab with Cl, CO and an adatom, a finer k-mesh than the energies' moved an energy of adsorption by up to 0.008 eV (0.4%), a wider cell (where the site was the same) by 0.009 eV (0.5%), and more held layers by 0.02 eV (1.2%), where the percentages are of those energies' mean size.", "series": ["Thermal ALD on Ir(211) with H2O, in which the metal's precursor changes", "Thermal ALD on Ir(211) from Ir(EtCp)(cod), in which the co-reactant changes", "Thermal ALD from Ir(EtCp)(cod) and H2O, in which the film or its face changes"], "conditions": "Ir(EtCp)(cod) at 10 Pa for 2 s, then H2O at 100 Pa for 10 s, each followed by 5 s in vacuum.", "method": {"slab": "The slab was cut from the crystal at rev-vdW-DF2's lattice (a = 3.859 Å), and is 8.5 Å thick, with its lowest 50% of atoms held. It has (111) terraces three atoms wide, between (100) steps.", "dft": "Plane-wave PAW DFT in our DFT code. Each adsorbed fragment and each step was calculated alone on a slab about 11 to 14 Å wide. Learned potentials proposed poses and paths, and rev-vdW-DF2 gave the structures and the adsorbates' harmonic vibrations. r²SCAN+rVV10, optB88-vdW and RPBE are single points on those. optB88-vdW is close kin to rev-vdW-DF2, so their agreement shows little. RPBE has no dispersion, and can leave a molecule unbound on those structures, which acts as a false barrier to its landing, so its kinetics means little for bulky precursors.", "network": "The steps were listed by rule: the loss of each ligand, the scissions of small fragments, chosen transfers of H and of ligands, and the ways to volatile products. A step outside that list may be faster. A metal complex or silane that any of our cycles doses is taken only in the pose in which it lands, even where a step makes it on the face. Some have a form that is lower by 0.2 to about 2 eV, so such a step can be far too slow. A larger ligand breaks down only by the one or two routes that a rough search with the learned potential PET-MAD found easiest, and takes H in one order. That choice matters: for one Ru precursor, adding other cycles' carbon fragments cut the growth 7 to 600 times, and the precursor's own deposition thousands of times.", "rates": "Harmonic transition-state theory, on the adsorbates' own modes less a saddle's lowest, with those under 50 cm⁻¹ raised to that, and ideal gases with their full entropy. There's no tunnelling, and equivalent paths count once. Diffusion and a molecule's landing in its adsorbed state are assumed to have no barrier. An atom joins or leaves a solid, with no barrier, as a bare adatom. On a flat face a lone one usually lies well above the solid, so the last ligand may leave more easily at a real step or island. A metal atom can also do so with one of the face's O, as at a kink, and in a further run with one halogen. Either can give etching, which may or may not be real. Where DFT's layers of a compound film's own elements, or of Al or Zn, gather into islands, atoms also pass straight between those and the solids, which can speed etching as well as growth, though a step's values are a lone adatom's. Other atoms first have to leave theirs.", "simulation": "Our own mean-field rate equations, with 15 sites a nm² and nothing fitted to measurements, ran from the clean face for up to 100 cycles. Residues can go on building up for thousands, so even a growth that isn't marked as still changing may later fall, or stop. By-products never return, one with a metal, Si or B but no C or H leaves no faster than its vapour pressure in that functional allows (where it isn't also a reactant, and the calculated solids and 100 Pa of O2 can make it up; RPBE's is often many powers of ten above the others', and can give false etching), and the face keeps its structure. In a cycle, residues stay on top and block the face, and a solid that their chemical potentials favour is only noted. The precursor was also run by itself, on the steps that all its cycles on this face share, and once more with its metal's carbides, nitrides, oxides and phosphides free to grow and one atomic layer of the film within reach. Any carbon of its own can also become graphite, with no barrier, in a third such run, and in no other. In those three its own O, and its N except on a nitride, are crowded as its other fragments are. No other solid has a surface of its own, so the model can miss the growth of an oxide that ends a real window. The cycles ended sooner only where they repeated exactly, or were very slow to integrate. Any others are marked as still changing if their deposit varied by over 5% plus 0.005 atoms a nm² in the last 30, unless they swing. A swing's mean can depend on the time steps. Bare foreign adatoms that are under 1e-20 a site name no solid, unless the face also holds islands of them, or bare carbon chains.", "crowding": "A fragment's binding weakens as in DFT's layers of it, or of one with the same two or more atoms other than H, and steeply beyond the densest, which a small cell can make too sharp for a large ligand. Any other, and NH3, is raised by the layer's spreading pressure times its van der Waals footprint, and if it's volatile by at most its binding. Any attraction in DFT's layers is left out, unless single atoms gather into islands. A gas with a calculated vapour pressure counts as volatile above 1e-4 Pa, a sharp switch that can itself start or stop the growth. Only this cycle's own layers lend their curves, so another cycle on this face may crowd the same fragment differently. A molecule that may lie on top of the layer takes almost no room, so one that evaporates slowly can pile up past a layer. A metal complex's saddle is raised as its reactants are, and any other by the mean of its two sides. There are no hydrogen bonds between unlike species, so NH3 and H2O are hindered too much. In 5678 of our rev-vdW-DF2 calculations of a fragment or a saddle in a layer of another, made after this rule was chosen, the mean rise was 0.52 eV, and 0.80 eV by this rule, whose mean error was 0.50 eV (77% of the rises' mean size). 40% of those layers were of O, CO, Cl or F, and 75% on pure metals. A full layer can jam, since a step's products need their whole size in it, which can give a false lack of growth. Growth can be very sensitive to those sizes: making one residue 7% smaller cut one cycle's a hundredfold, and giving fragments that differ only in H their own sizes, in place of one, moved some onsets by over 200 K, in several functionals alike. The model also assumes that H crowds only H, that bare metal atoms crowd only each other, that a co-reactant's own O, N, halogen, Si, B, Al or Zn species crowd only each other (but for O beside a halide or oxide precursor), and that all the rest crowd each other. In DFT's layers those groups do crowd each other. The assumption stands in for a real layer's defects and for reactions on top of it, so the groups' amounts can add up to more than a real face holds. One further run has a single group. Where a layer was calculated in two cells, and its lone fragment binds more strongly in the wider one than in the narrower, that gain is left out, as is any smaller repulsion."}, "checks_against_measurements": ["This model missed our pass mark against published processes (70% of each outcome right, and temperatures within 50 K, better than guessing their median and 75% in order). So did an earlier version, whose cases guided its changes. It ran at its own doses, on flat faces, and is fitted to no case, but wasn't built blind to any. Growth counted, self-limited or not, at any temperature that the paper tried, unless one foreign solid stayed favoured. The figures are rev-vdW-DF2's. Its new cases are too few for a pass. Of 6 processes that grew the metal, it grew it in 3, but all of those are just old cases with one more dose. In 6 that grew an oxide or a nitride, it grew no metal, but nothing else either. For 7 precursors, its temperatures of decomposition were a mean 219 K from the published ones (42% of the absolute temperature; +162 K with its sign), or 120 K (23%; +40 K) if their carbon can become graphite, against 85 K for guessing their median. Many of the published ones are only upper bounds, and one is disputed. On the old cases, which are no test of the changes, it grew the metal in 19 of the 24 that did (RPBE in 4, and rev-vdW-DF2 in 2 if every adsorbate crowds every other), and wrongly in 3 of the 11 that didn't. It was off by 78 K (16%; +58 K) in 18 lowest reported temperatures of growth, against 47 K for guessing, and by 267 K (50%; +255 K) in 8 of decomposition, or 126 K (24%; +37 K) with graphite, against 86 K. Temperatures outside 50 to 650 °C count as those ends, and without graphite 9 of the 15 precursors didn't decompose below 650 °C. Most of the processes that grew the metal burn the ligands of Ru, Rh or Ir, and none confirms the model's growth from a chloride, or of a silicide or an aluminide.", "Against the tabulated enthalpies of 26 whole reactions of 12 precursors (halides, carbonyls and RuO₄), for each molecule of precursor, the mean absolute error was 1.57 eV (47% of the mean size) in rev-vdW-DF2, 1.59 (47%) in r²SCAN+rVV10, 1.94 (57%) in optB88-vdW and 1.76 (52%) in RPBE. Every one was too far uphill in every method, so the methods' spread doesn't show this error. VASP repeated three of them in all but RPBE, and was a further 0.05 to 0.36 eV uphill (2% to 13% of the error). In rev-vdW-DF2, 93 differences between them of over 0.3 eV (5.1 on average) were 15% off, and 95% had the right sign. So rev-vdW-DF2 missed our pass mark (0.5 eV and 15%). For 3 that burn two precursors' ligands, the mean absolute error was 5.53 eV (8.9% of the mean size) in rev-vdW-DF2, 4.46 (7.1%) in r²SCAN+rVV10, 5.67 (9.1%) in optB88-vdW and 4.88 (7.8%) in RPBE. So rev-vdW-DF2 missed our pass mark (the same).", "Against 15 barriers of small molecules on Ru, Rh, Ir and NiAl, derived from measurements (three are those of functionals that match molecular beams, one of them RPBE), the mean absolute error was 0.41 eV (46% of the mean size) in rev-vdW-DF2, 0.50 (55%) in r²SCAN+rVV10, 0.35 (39%) in optB88-vdW and 0.16 (18%) in RPBE. On average rev-vdW-DF2 put the 7 from the gas 0.56 eV (77%) too low, the 5 splittings on the surface 0.29 eV (31%) too low and the 3 recombinations 0.28 eV (22%) too high. In rev-vdW-DF2, 29 differences between them of over 0.2 eV (0.87 on average) were 58% off, and 86% had the right sign. So rev-vdW-DF2 missed our pass mark (0.2 eV and 25%, with differences under 50% off and 85% right in sign). RPBE met it. Trends between faces are barely tested. No measured case had a halogen, a precursor or a large ligand, or was on Mo or a silicide.", "Against 9 binding energies of H, O and small molecules on Ru, Rh and Ir, derived from measurements, the mean absolute error was 0.33 eV (29% of the mean size) in rev-vdW-DF2, 0.49 (43%) in r²SCAN+rVV10, 0.33 (29%) in optB88-vdW and 0.29 (25%) in RPBE. In rev-vdW-DF2, all of them were too strong. RPBE's error is mostly that of NH₃ and two alkanes, which it binds too weakly or not at all. In rev-vdW-DF2, 7 differences between them of over 0.2 eV (0.61 on average) were 25% off, and 100% had the right sign. So rev-vdW-DF2 missed our pass mark (0.2 eV and 25%, with differences under 50% off and 85% right in sign). Trends between faces are barely tested. No measured case had a halogen, a precursor or a large ligand, or was on Mo or a compound."], "this_network": {"fragments": 92, "steps": {"with a saddle": 122, "with no saddle on their lowest proposed path": 1, "with an estimated top": 1}, "layers": 12}, "how_steps_are_given": "Each functional's list is the reaction energy and the barrier (electronic, in eV), and log10 of the rate constant per second at 200, 300 and 400 °C. All are for the bare face, and count from reactants that lie apart, so crowding changes them. A rate is the constant times each reactant's coverage, and a landing's is for one site at its dose's pressure. The bonds and the prefactor are rev-vdW-DF2's, and the prefactor goes with the electronic barrier at 300 °C. The lists of fastest steps rank only scissions, chosen transfers and desorption, and not additions or most other reverse steps, which may be faster.", "cycle": {"simulation": "rev-vdW-DF2's at 375 °C", "outcome": "self-limited growth", "its last cycle's balance for each Ir atom, to two figures, without traces but with side reactions, which an endless supply of gas can make huge": "Ir(EtCp)(cod)(g) + 29 H2O(g) → Ir(s) + 14 CO2(g) + 1.2 CO(g) + 39 H2(g)", "route": "One closed route along that cycle's net flows, for one unit of Ir. Others run beside it, so its net reaction needn't be the balance.", "net": {"reaction": "Ir(EtCp)(cod)(g) + 30 H2O(g) → Ir(s) + 15 CO2(g) + 81/2 H2(g)", "electronic energy, and free energy at 200, 300 and 400 °C with each gas at 1 bar, in eV": {"rev-vdW-DF2": [14.35, -5.64, -8.3, -11.08], "r²SCAN+rVV10": [17.59, -2.4, -5.07, -7.84], "optB88-vdW": [12.7, -7.29, -9.95, -12.73], "RPBE": [12.6, -7.39, -10.06, -12.83]}, "agreement": "The functionals agree on the sign at 300 °C, where they differ by up to 4.99 eV, or 60% of its mean size.", "by_other_methods": {"about": "Enthalpy at 298 K, partly from measurement. The gases and the solid's free atoms are in each method, in Gaussians, with rev-vdW-DF2's vibrations. The atoms condense by their elements' measured enthalpies of sublimation (CRC Handbook, 2000), and a compound forms from its elements in rev-vdW-DF2. It has no spin–orbit coupling, whose lowering of a heavy atom would put deposition further downhill. No rate or simulation uses it. Against the tabulated enthalpies of 12 reductions of gaseous halides and oxides by H₂, the mean absolute error was 0.46 eV (20% of the mean size) in ωB97M-V, 0.55 (23%) in ωB97M(2) and 0.35 (15%) in CCSD(T). So ωB97M-V missed our pass mark (0.5 eV and 15%). On the 26 reactions by which the slabs' methods were checked, the mean absolute error was 0.72 eV (21% of the mean size) in ωB97M-V, 0.85 (25%) in ωB97M(2) and 0.32 (9.4%) in CCSD(T). On the 3 that burn ligands, the mean absolute error was 1.68 eV (2.7% of the mean size) in ωB97M-V, 1.68 (2.7%) in ωB97M(2) and 0.32 (2.1%) in CCSD(T) (on the 1 that gave a value). No scored case had Rh or Ir.", "enthalpy_at_25_°C_eV": {"CCSD(T)": 13.55, "ωB97M-V": 13.4, "ωB97M(2)": 13.06}}}, "doses": [{"dose": "Ir(EtCp)(cod)", "sum": "Ir(EtCp)(cod)(g) → Ir(s) + CCHCHC(C)CC* + 2/3 CCHCHC(C)C* + 4/3 CHCHC* + 15/2 H2(g)", "steps": [{"step": "Ir(EtCp)(cod)(g) → Ir(EtCp)(cod)*", "rev-vdW-DF2": [-4.35, 0.0, 3.6, 3.6, 3.5], "r²SCAN+rVV10": [-5.14, 0.0, 3.6, 3.6, 3.5], "optB88-vdW": [-4.16, 0.0, 3.6, 3.6, 3.5], "RPBE": [-0.61, 0.0, 3.3, 2.0, 1.2]}, {"step": "Ir(EtCp)(cod)* → Ir(cyclo[CCH2CH2CHCHCH2CH2CH])(EtCp)* + H*", "rev-vdW-DF2": [-1.52, 0.26, 11.9, 12.2, 12.4], "r²SCAN+rVV10": [-1.72, 0.27, 11.7, 12.1, 12.3], "optB88-vdW": [-1.38, 0.3, 11.4, 11.8, 12.1], "RPBE": [-1.8, 0.0, 13.0, 13.1, 13.1], "bonds_at_the_saddle": "C–H 1.40 Å", "log10_prefactor": 14.4}, {"step": "Ir(cyclo[CCH2CH2CHCHCH2CH2CH])(EtCp)* → Ir(EtCp)* + cyclo[CCH2CH2CHCHCH2CH2CH]*", "rev-vdW-DF2": [-0.47, 0.21, 10.6, 11.0, 11.3], "r²SCAN+rVV10": [0.18, 11.0, 11.3, 11.6], "optB88-vdW": [-0.53, 0.24, 10.3, 10.8, 11.1], "RPBE": [-0.86, 0.22, 10.6, 11.0, 11.3], "bonds_at_the_saddle": "Ir–C 2.42 Å", "log10_prefactor": 12.9}, {"step": "cyclo[CCH2CH2CHCHCH2CH2CH]* → cyclo[CCH2CH2CCHCH2CH2CH]* + H*", "rev-vdW-DF2": [-0.38, 0.25, 11.1, 11.4, 11.6], "r²SCAN+rVV10": [-0.35, 0.33, 10.2, 10.7, 11.0], "optB88-vdW": [-0.34, 0.3, 10.6, 11.0, 11.3], "RPBE": [-0.25, 0.38, 9.7, 10.2, 10.6], "bonds_at_the_saddle": "C–H 1.55 Å", "log10_prefactor": 13.6}, {"step": "cyclo[CCH2CH2CCHCH2CH2CH]* → cyclo[CCCH2CH2CCHCH2CH2]* + H*", "rev-vdW-DF2": [-0.88, 0.03, 13.0, 13.1, 13.1], "r²SCAN+rVV10": [-1.05, 0.0, 13.0, 13.1, 13.1], "optB88-vdW": [-0.81, 0.1, 12.6, 12.7, 12.7], "RPBE": [-0.87, 0.04, 13.0, 13.1, 13.1], "bonds_at_the_saddle": "C–H 1.32 Å", "log10_prefactor": 13.3}, {"step": "cyclo[CCCH2CH2CCHCH2CH2]* → cyclo[CCCH2CH2CHCCH2CH]* + H*", "rev-vdW-DF2": [-0.27, 0.73, 6.5, 7.6, 8.5], "r²SCAN+rVV10": [-0.33, 0.73, 6.5, 7.7, 8.5], "optB88-vdW": [-0.19, 0.83, 5.4, 6.8, 7.7], "RPBE": [-0.15, 0.87, 5.1, 6.5, 7.5], "bonds_at_the_saddle": "C–H 1.57 Å", "log10_prefactor": 14.1}, {"step": "Ir(EtCp)* → Ir(cyclo[C(CHCH3)CHCHCHCH])* + H*", "rev-vdW-DF2": [-0.89, 8.2, 9.0, 9.6], "r²SCAN+rVV10": [-1.03, 0.5, 8.6, 9.3, 9.9], "optB88-vdW": [-0.77, 0.65, 7.0, 8.1, 8.8], "RPBE": [-0.71, 0.63, 7.3, 8.2, 8.9], "bonds_at_the_saddle": "C–H 1.40 Å", "log10_prefactor": 13.7}, {"step": "cyclo[CCCH2CH2CHCCH2CH]* → CCH2CH2CHCCH2CHC*", "rev-vdW-DF2": [-0.14, 0.92, 3.9, 5.6, 6.7], "r²SCAN+rVV10": [-0.28, 0.89, 4.2, 5.8, 6.9], "optB88-vdW": [-0.09, 0.93, 3.8, 5.4, 6.6], "RPBE": [-0.01, 0.87, 4.4, 6.0, 7.1], "bonds_at_the_saddle": "C–C 1.93 Å", "log10_prefactor": 13.6}, {"step": "Ir(cyclo[C(CHCH3)CHCHCHCH])* → Ir* + cyclo[C(CHCH3)CHCHCHCH]*", "rev-vdW-DF2": [0.41, 0.97, 2.6, 4.4, 5.7], "r²SCAN+rVV10": [0.42, 1.04, 1.8, 3.8, 5.1], "optB88-vdW": [0.36, 0.93, 3.0, 4.7, 5.9], "RPBE": [0.52, 1.21, 0.1, 2.3, 3.9], "bonds_at_the_saddle": "Ir–C 2.73 Å", "log10_prefactor": 12.9}, {"step": "CCH2CH2CHCCH2CHC* → CCH2CH2CCCH2CHC* + H*", "rev-vdW-DF2": [-0.63, 0.95, 4.4, 5.9, 7.0], "r²SCAN+rVV10": [-0.73, 0.95, 4.4, 5.9, 7.0], "optB88-vdW": [-0.57, 1.18, 2.0, 4.0, 5.3], "RPBE": [-0.8, 1.49, -1.3, 1.2, 2.9], "bonds_at_the_saddle": "C–H 1.43 Å", "log10_prefactor": 14.3}, {"step": "CCH2CH2CCCH2CHC* → CCH2CH2C* + CCH2CHC*", "rev-vdW-DF2": [-0.3, 1.37, -1.0, 1.4, 3.2], "r²SCAN+rVV10": [-0.43, 1.38, -1.2, 1.3, 3.0], "optB88-vdW": [-0.28, 1.46, -2.0, 0.6, 2.4], "RPBE": [0.0, 1.69, -4.4, -1.4, 0.7], "bonds_at_the_saddle": "C–C 1.83 Å", "log10_prefactor": 13.4}, {"step": "cyclo[C(CHCH3)CHCHCHCH]* → cyclo[C(CHCH2)CHCHCHCH]* + H*", "rev-vdW-DF2": [-0.57, 0.38, 9.4, 9.9, 10.3], "r²SCAN+rVV10": [-0.68, 0.36, 9.7, 10.2, 10.5], "optB88-vdW": [-0.46, 0.52, 8.0, 8.7, 9.3], "RPBE": [-0.53, 0.51, 8.1, 8.8, 9.3], "bonds_at_the_saddle": "C–H 1.44 Å", "log10_prefactor": 13.3}, {"step": "cyclo[C(CHCH2)CHCHCHCH]* → cyclo[C(CHCH)CHCHCHCH]* + H*", "rev-vdW-DF2": [0.08, 0.68, 7.0, 8.0, 8.8], "r²SCAN+rVV10": [-0.02, 0.65, 7.3, 8.3, 9.0], "optB88-vdW": [0.19, 0.8, 5.8, 7.0, 7.9], "RPBE": [0.3, 0.87, 5.0, 6.4, 7.4], "bonds_at_the_saddle": "C–H 1.50 Å", "log10_prefactor": 14.0}, {"step": "cyclo[C(CHCH)CHCHCHCH]* → cyclo[C(CHCH)CCHCHCH]* + H*", "rev-vdW-DF2": [-0.27, 0.8, 6.3, 7.5, 8.4], "r²SCAN+rVV10": [-0.46, 0.73, 7.0, 8.1, 8.9], "optB88-vdW": [-0.11, 0.95, 4.7, 6.2, 7.3], "RPBE": [0.15, 1.2, 2.0, 4.0, 5.4], "bonds_at_the_saddle": "C–H 1.47 Å", "log10_prefactor": 14.6}, {"step": "cyclo[C(CHCH)CCHCHCH]* → cyclo[C(CCH)CCHCHCH]* + H*", "rev-vdW-DF2": [-0.34, 0.65, 7.4, 8.4, 9.2], "r²SCAN+rVV10": [-0.49, 0.59, 8.1, 9.0, 9.7], "optB88-vdW": [-0.25, 0.75, 6.4, 7.7, 8.5], "RPBE": [-0.3, 0.71, 6.8, 8.0, 8.8], "bonds_at_the_saddle": "C–H 1.48 Å", "log10_prefactor": 14.2}, {"step": "cyclo[C(CCH)CCHCHCH]* → cyclo[C(CCH)CCCHCH]* + H*", "rev-vdW-DF2": [0.48, 1.27, 1.8, 4.0, 5.5], "r²SCAN+rVV10": [0.63, 1.48, -0.4, 2.2, 4.0], "optB88-vdW": [0.35, 1.17, 2.9, 4.9, 6.3], "RPBE": [-0.04, 0.86, 6.2, 7.6, 8.6], "bonds_at_the_saddle": "C–H 1.50 Å", "log10_prefactor": 15.2}, {"step": "cyclo[C(CCH)CCCHCH]* → CHCC(C)CHCHC*", "rev-vdW-DF2": [-0.39, 0.9, 3.5, 5.2, 6.4], "r²SCAN+rVV10": [-0.42, 0.91, 3.4, 5.1, 6.3], "optB88-vdW": [-0.42, 0.88, 3.8, 5.4, 6.5], "RPBE": [-0.4, 0.91, 3.4, 5.1, 6.3], "bonds_at_the_saddle": "C–C 1.90 Å", "log10_prefactor": 13.1}, {"step": "CHCC(C)CHCHC* → CCHCHC(C)CC* + H*", "rev-vdW-DF2": [0.03, 0.92, 5.0, 6.5, 7.6], "r²SCAN+rVV10": [-0.1, 0.86, 5.6, 7.0, 8.0], "optB88-vdW": [0.07, 0.97, 4.5, 6.1, 7.2], "RPBE": [0.11, 0.99, 4.2, 5.9, 7.1], "bonds_at_the_saddle": "C–H 1.44 Å", "log10_prefactor": 14.6}, {"step": "CCH2CH2C* → CCH2CHC* + H*", "rev-vdW-DF2": [-0.06, 0.94, 4.4, 6.0, 7.0], "r²SCAN+rVV10": [-0.15, 0.89, 4.9, 6.4, 7.4], "optB88-vdW": [0.01, 1.06, 3.1, 4.9, 6.1], "RPBE": [-0.04, 1.08, 2.9, 4.7, 6.0], "bonds_at_the_saddle": "C–H 1.42 Å", "log10_prefactor": 14.2}, {"step": "CCH2CHC* → CCHCHC* + H*", "times": "2", "rev-vdW-DF2": [-0.28, 0.95, 4.3, 5.8, 6.9], "r²SCAN+rVV10": [-0.36, 0.94, 4.4, 5.9, 7.0], "optB88-vdW": [-0.15, 1.11, 2.6, 4.4, 5.7], "RPBE": [-0.19, 1.2, 1.7, 3.6, 5.0], "bonds_at_the_saddle": "C–H 1.52 Å", "log10_prefactor": 14.2}, {"step": "CCHCHC* → CHCHC* + C*", "times": "4/3", "rev-vdW-DF2": [-0.35, 1.17, 1.0, 3.1, 4.6], "r²SCAN+rVV10": [-0.51, 1.11, 1.6, 3.6, 5.0], "optB88-vdW": [-0.35, 1.21, 0.6, 2.8, 4.3], "RPBE": [-0.3, 1.25, 0.2, 2.4, 4.0], "bonds_at_the_saddle": "C–C 1.73 Å", "log10_prefactor": 13.4}, {"step": "CCHCHC* + C* → CCHCHCC*", "times": "2/3", "rev-vdW-DF2": [0.04, 1.32, -0.5, 1.9, 3.7], "r²SCAN+rVV10": [0.12, 1.47, -2.1, 0.6, 2.5], "optB88-vdW": [0.05, 1.19, 0.8, 3.0, 4.6], "RPBE": [0.05, 1.17, 1.1, 3.3, 4.8], "bonds_at_the_saddle": "C–C 2.39 Å", "log10_prefactor": 13.5}, {"step": "CCHCHCC* + C* → CCHCHC(C)C*", "times": "2/3", "rev-vdW-DF2": [0.13, 1.7, -4.2, -1.0, 1.3], "r²SCAN+rVV10": [0.33, 1.86, -5.8, -2.3, 0.1], "optB88-vdW": [-0.01, 1.5, -2.0, 0.8, 2.8], "RPBE": [0.02, 1.52, -2.2, 0.7, 2.7], "bonds_at_the_saddle": "C–C 2.27 Å", "log10_prefactor": 14.0}, {"step": "2 H* → H2*, with no saddle by assumption", "times": "15/2", "note": "Many starts of H2* fell apart as they relaxed on the learned potential PET-MAD, so the simulation lets it split and rejoin with no saddle, beside any path that has one. DFT didn't test that.", "reaction_energy_eV": {"rev-vdW-DF2": 1.48, "r²SCAN+rVV10": 1.76, "optB88-vdW": 1.35, "RPBE": 1.31}}, {"step": "H2* → H2(g)", "times": "15/2", "rev-vdW-DF2": [0.06, 0.06, 11.6, 11.6, 11.5], "r²SCAN+rVV10": [0.07, 0.07, 11.5, 11.5, 11.4], "optB88-vdW": [0.07, 0.07, 11.4, 11.4, 11.4], "RPBE": [-0.02, 0.0, 12.4, 12.2, 12.1], "log10_prefactor": 12.1}, {"step": "Ir* → Ir(s)", "reaction_energy_eV": {"rev-vdW-DF2": -0.52, "r²SCAN+rVV10": -0.51, "optB88-vdW": -0.49, "RPBE": -0.47}}]}, {"dose": "H2O", "sum": "CCHCHC(C)CC* + 2/3 CCHCHC(C)C* + 4/3 CHCHC* + 30 H2O(g) → 15 CO2(g) + 33 H2(g)", "steps": [{"step": "CCHCHC(C)CC* → CCHCHC(C)C* + C*", "rev-vdW-DF2": [-0.23, 1.8, -5.8, -2.5, -0.2], "r²SCAN+rVV10": [-0.4, 1.82, -6.0, -2.7, -0.3], "optB88-vdW": [-0.15, 1.9, -6.9, -3.4, -1.0], "RPBE": [-0.19, 1.89, -6.8, -3.3, -0.9], "bonds_at_the_saddle": "C–C 2.02 Å", "log10_prefactor": 13.3}, {"step": "CCHCHC(C)C* → CCHCHCC* + C*", "times": "5/3", "rev-vdW-DF2": [-0.13, 1.57, -2.7, 0.1, 2.2], "r²SCAN+rVV10": [-0.33, 1.54, -2.4, 0.5, 2.4], "optB88-vdW": [0.01, 1.52, -2.2, 0.6, 2.6], "RPBE": [-0.02, 1.5, -2.0, 0.8, 2.7], "bonds_at_the_saddle": "C–C 2.27 Å", "log10_prefactor": 14.0}, {"step": "CCHCHCC* → CCHCHC* + C*", "times": "5/3", "rev-vdW-DF2": [-0.04, 1.28, 0.4, 2.7, 4.4], "r²SCAN+rVV10": [-0.12, 1.35, -0.3, 2.1, 3.8], "optB88-vdW": [-0.05, 1.14, 1.9, 4.0, 5.4], "RPBE": [-0.05, 1.12, 2.1, 4.1, 5.5], "bonds_at_the_saddle": "C–C 2.39 Å", "log10_prefactor": 14.0}, {"step": "CCHCHC* → CHCHC* + C*", "times": "5/3", "values": "as above"}, {"step": "CHCHC* → CHC* + CH*", "times": "3", "rev-vdW-DF2": [-0.16, 1.4, -1.1, 1.4, 3.2], "r²SCAN+rVV10": [-0.22, 1.37, -0.8, 1.6, 3.4], "optB88-vdW": [-0.1, 1.43, -1.5, 1.1, 2.9], "RPBE": [-0.15, 1.45, -1.6, 1.0, 2.8], "bonds_at_the_saddle": "C–C 2.07 Å", "log10_prefactor": 13.7}, {"step": "H2O(g) → H2O*", "times": "30", "rev-vdW-DF2": [-0.72, 0.0, 5.3, 5.2, 5.2], "r²SCAN+rVV10": [-0.9, 0.0, 5.3, 5.2, 5.2], "optB88-vdW": [-0.71, 0.0, 5.3, 5.2, 5.2], "RPBE": [-0.29, 0.0, 5.3, 5.2, 5.2]}, {"step": "CHC* → CH* + C*", "times": "3", "rev-vdW-DF2": [0.23, 1.35, -0.8, 1.7, 3.4], "r²SCAN+rVV10": [0.16, 1.33, -0.7, 1.8, 3.5], "optB88-vdW": [0.19, 1.31, -0.4, 1.9, 3.6], "RPBE": [0.15, 1.32, -0.5, 1.9, 3.6], "bonds_at_the_saddle": "C–C 2.28 Å", "log10_prefactor": 13.5}, {"step": "CH* → C* + H*", "times": "6", "rev-vdW-DF2": [0.05, 0.94, 4.4, 6.0, 7.1], "r²SCAN+rVV10": [-0.08, 0.89, 4.9, 6.4, 7.4], "optB88-vdW": [0.09, 0.99, 3.9, 5.5, 6.7], "RPBE": [0.12, 0.99, 3.9, 5.5, 6.7], "bonds_at_the_saddle": "C–H 1.51 Å", "log10_prefactor": 14.2}, {"step": "2 H* → H2*, with no saddle by assumption", "times": "33", "values": "as above"}, {"step": "H2* → H2(g)", "times": "33", "values": "as above"}, {"step": "CO2* → CO2(g)", "times": "15", "rev-vdW-DF2": [0.62, 0.62, 9.2, 10.3, 11.0], "r²SCAN+rVV10": [0.79, 0.79, 7.4, 8.8, 9.7], "optB88-vdW": [0.61, 0.61, 9.3, 10.3, 11.1], "RPBE": [0.07, 0.07, 13.0, 13.1, 13.1], "log10_prefactor": 15.7}, {"step": "H2O* + O* → 2 OH*", "times": "30", "rev-vdW-DF2": [-0.44, 0.33, 9.3, 9.7, 10.0], "r²SCAN+rVV10": [-0.52, 0.4, 8.5, 9.1, 9.4], "optB88-vdW": [-0.45, 0.33, 9.2, 9.6, 9.9], "RPBE": [-0.38, 0.28, 9.8, 10.1, 10.3], "bonds_at_the_saddle": "O–H 1.16 Å, H–O 1.27 Å", "log10_prefactor": 12.6}, {"step": "OH* → H* + O*", "times": "60", "rev-vdW-DF2": [-0.29, 0.95, 4.5, 5.9, 7.0], "r²SCAN+rVV10": [-0.32, 0.99, 4.1, 5.6, 6.7], "optB88-vdW": [-0.26, 1.01, 3.9, 5.4, 6.5], "RPBE": [-0.27, 1.06, 3.2, 4.9, 6.1], "bonds_at_the_saddle": "O–H 1.39 Å", "log10_prefactor": 14.3}, {"step": "C* + O* → CO*", "times": "15", "rev-vdW-DF2": [-0.77, 1.3, -0.9, 1.5, 3.2], "r²SCAN+rVV10": [-0.7, 1.4, -1.9, 0.7, 2.5], "optB88-vdW": [-0.83, 1.34, -1.3, 1.1, 2.9], "RPBE": [-1.08, 1.45, -2.5, 0.2, 2.1], "bonds_at_the_saddle": "C–O 1.97 Å", "log10_prefactor": 13.0}, {"step": "CO* + O* → CO2*", "times": "15", "rev-vdW-DF2": [1.27, 1.66, -5.4, -2.3, -0.1], "r²SCAN+rVV10": [1.4, 1.81, -7.0, -3.6, -1.3], "optB88-vdW": [1.28, 1.67, -5.5, -2.4, -0.2], "RPBE": [1.3, 1.84, -7.3, -3.9, -1.5], "bonds_at_the_saddle": "C–O 1.68 Å", "log10_prefactor": 12.3}]}]}, "competing_reactions": {"fastest_steps_of_each_reactant_and_ligand": {"Ir(EtCp)(cod)*": [{"step": "Ir(EtCp)(cod)* → Ir(cyclo[CCH2CH2CHCHCH2CH2CH])(EtCp)* + H*", "values": "as above"}, {"step": "Ir(EtCp)(cod)* → Ir(cod)* + (EtCp)*", "rev-vdW-DF2": [-1.68, 8.0, 9.0, 9.7], "r²SCAN+rVV10": [-1.7, 0.57, 7.7, 8.8, 9.5], "optB88-vdW": [-1.76, 0.53, 8.2, 9.2, 9.9], "RPBE": [-2.57, 0.15, 12.2, 12.5, 12.7], "bonds_at_the_saddle": "Ir–C 2.62 Å", "log10_prefactor": 13.8}, {"step": "Ir(EtCp)(cod)* → Ir(EtCp)* + cod*", "note": "Its top is the highest of several saddles.", "rev-vdW-DF2": [-1.56, 6.6, 8.0, 8.9], "r²SCAN+rVV10": [-1.68, 0.86, 5.5, 7.0, 8.1], "optB88-vdW": [-1.65, 0.6, 8.3, 9.3, 10.1], "RPBE": [-2.35, 0.32, 11.2, 11.8, 12.2], "bonds_at_the_saddle": "Ir–C 3.51 Å", "log10_prefactor": 14.6}, {"step": "Ir(EtCp)(cod)* → Ir(EtCp)(cod)(g)", "rev-vdW-DF2": [4.35, 4.35, -26.5, -18.3, -12.5], "r²SCAN+rVV10": [5.14, 5.14, -34.9, -25.3, -18.5], "optB88-vdW": [4.16, 4.16, -24.4, -16.6, -11.1], "RPBE": [0.61, 0.61, 13.0, 13.1, 13.1], "log10_prefactor": 20.0}], "H2O*": [{"step": "H2O* + O* → 2 OH*", "values": "as above"}, {"step": "H2O* → H2O(g)", "rev-vdW-DF2": [0.72, 0.72, 7.8, 9.0, 9.7], "r²SCAN+rVV10": [0.9, 0.9, 5.9, 7.4, 8.4], "optB88-vdW": [0.71, 0.71, 8.0, 9.1, 9.8], "RPBE": [0.29, 0.29, 12.4, 12.8, 13.0], "log10_prefactor": 15.3}, {"step": "H2O* → OH* + H*", "rev-vdW-DF2": [-0.73, 0.62, 7.1, 8.0, 8.5], "r²SCAN+rVV10": [-0.84, 0.68, 6.4, 7.3, 8.0], "optB88-vdW": [-0.72, 0.63, 6.9, 7.8, 8.4], "RPBE": [-0.65, 0.64, 6.8, 7.7, 8.3], "bonds_at_the_saddle": "O–H 1.41 Å", "log10_prefactor": 13.4}], "(EtCp)*": [{"step": "(EtCp)* → cyclo[C(CHCH3)CHCHCHCH]* + H*", "rev-vdW-DF2": [-0.53, 0.4, 9.7, 10.3, 10.7], "r²SCAN+rVV10": [-0.69, 0.42, 9.6, 10.1, 10.5], "optB88-vdW": [-0.46, 0.37, 10.1, 10.6, 10.9], "RPBE": [-0.24, 0.46, 9.1, 9.8, 10.2], "bonds_at_the_saddle": "C–H 1.72 Å", "log10_prefactor": 13.8}], "cod*": [{"step": "cod* → cyclo[CCH2CH2CHCHCH2CH2CH]* + H*", "rev-vdW-DF2": [-0.42, 0.41, 9.7, 10.2, 10.5], "r²SCAN+rVV10": [-0.59, 0.38, 10.0, 10.5, 10.8], "optB88-vdW": [-0.26, 0.58, 7.8, 8.7, 9.2], "RPBE": [-0.3, 0.65, 7.2, 8.1, 8.8], "bonds_at_the_saddle": "C–H 1.49 Å", "log10_prefactor": 13.8}, {"step": "cod* → cod(g)", "rev-vdW-DF2": [3.26, 3.26, -15.5, -9.5, -5.4], "r²SCAN+rVV10": [3.78, 3.78, -21.0, -14.1, -9.3], "optB88-vdW": [3.17, 3.17, -14.5, -8.7, -4.7], "RPBE": [1.5, 1.5, 3.3, 5.9, 7.8], "log10_prefactor": 19.1}]}, "the_precursor_alone": {"about": "One dose and purge of the precursor on the clean face at 400 °C, in rev-vdW-DF2's simulation.", "gases_given_off_less_taken_up_per_nm2": {"H2(g)": 11, "Ir(EtCp)(cod)(g)": -1.4, "cyclo[C(CHCH3)CHCHCHCH](g)": 0.064}, "left_on_each_nm2": {"CCHCHC(C)C*": 2.7, "C2*": 0.46, "CCHCHC(C)CC*": 0.39, "CHCHC*": 0.18}, "one_of_its_routes": "Ir(EtCp)(cod)(g) → Ir(s) + 2 CCHCHC(C)C* + CHCHC* + 15/2 H2(g)", "steps": [{"step": "Ir(EtCp)(cod)(g) → Ir(EtCp)(cod)*", "values": "as above"}, {"step": "Ir(EtCp)(cod)* → Ir(cyclo[CCH2CH2CHCHCH2CH2CH])(EtCp)* + H*", "values": "as above"}, {"step": "Ir(cyclo[CCH2CH2CHCHCH2CH2CH])(EtCp)* → Ir(EtCp)* + cyclo[CCH2CH2CHCHCH2CH2CH]*", "values": "as above"}, {"step": "cyclo[CCH2CH2CHCHCH2CH2CH]* → cyclo[CCH2CH2CCHCH2CH2CH]* + H*", "values": "as above"}, {"step": "cyclo[CCH2CH2CCHCH2CH2CH]* → cyclo[CCCH2CH2CCHCH2CH2]* + H*", "values": "as above"}, {"step": "cyclo[CCCH2CH2CCHCH2CH2]* → cyclo[CCCH2CH2CHCCH2CH]* + H*", "values": "as above"}, {"step": "Ir(EtCp)* → Ir(cyclo[C(CHCH3)CHCHCHCH])* + H*", "values": "as above"}, {"step": "cyclo[CCCH2CH2CHCCH2CH]* → CCH2CH2CHCCH2CHC*", "values": "as above"}, {"step": "Ir(cyclo[C(CHCH3)CHCHCHCH])* → Ir* + cyclo[C(CHCH3)CHCHCHCH]*", "values": "as above"}, {"step": "CCH2CH2CHCCH2CHC* → CCH2CH2CCCH2CHC* + H*", "values": "as above"}, {"step": "CCH2CH2CCCH2CHC* → CCH2CH2C* + CCH2CHC*", "values": "as above"}, {"step": "cyclo[C(CHCH3)CHCHCHCH]* → cyclo[C(CHCH2)CHCHCHCH]* + H*", "values": "as above"}, {"step": "cyclo[C(CHCH2)CHCHCHCH]* → cyclo[C(CHCH)CHCHCHCH]* + H*", "values": "as above"}, {"step": "cyclo[C(CHCH)CHCHCHCH]* → cyclo[C(CHCH)CCHCHCH]* + H*", "values": "as above"}, {"step": "cyclo[C(CHCH)CCHCHCH]* → cyclo[C(CCH)CCHCHCH]* + H*", "values": "as above"}, {"step": "cyclo[C(CCH)CCHCHCH]* → cyclo[C(CCH)CCCHCH]* + H*", "values": "as above"}, {"step": "cyclo[C(CCH)CCCHCH]* → CHCC(C)CHCHC*", "values": "as above"}, {"step": "CHCC(C)CHCHC* → CCHCHC(C)CC* + H*", "values": "as above"}, {"step": "CCHCHC(C)CC* → CCHCHC(C)C* + C*", "values": "as above"}, {"step": "CCH2CH2C* → CCH2CHC* + H*", "values": "as above"}, {"step": "CCH2CHC* → CCHCHC* + H*", "times": "2", "values": "as above"}, {"step": "CCHCHC* → CHCHC* + C*", "values": "as above"}, {"step": "CCHCHC* + C* → CCHCHCC*", "values": "as above"}, {"step": "CCHCHCC* + C* → CCHCHC(C)C*", "values": "as above"}, {"step": "2 H* → H2*, with no saddle by assumption", "times": "15/2", "values": "as above"}, {"step": "H2* → H2(g)", "times": "15/2", "values": "as above"}, {"step": "Ir* → Ir(s)", "values": "as above"}]}, "by_thermodynamics": {"about": "Each reactant's most favourable overall reaction by itself or with the film, whatever its rate, among the calculated solids and this network's gases, by rev-vdW-DF2's free energy at 300 °C.", "Ir(EtCp)(cod)": {"reaction": "Ir(EtCp)(cod)(g) → Ir(s) + 39/4 C(s) + 21/4 CH4(g)", "electronic energy, and free energy at 200, 300 and 400 °C with each gas at 1 bar, in eV": {"rev-vdW-DF2": [-5.79, -8.85, -9.42, -9.96], "r²SCAN+rVV10": [-5.97, -9.03, -9.59, -10.14], "optB88-vdW": [-5.98, -9.04, -9.61, -10.15], "RPBE": [-5.19, -8.25, -8.82, -9.37]}, "agreement": "The functionals agree on the sign at 300 °C, where they differ by up to 0.79 eV, or 8% of its mean size."}, "H2O": "none"}, "decomposition_in_the_gas": {"method": "Single points in Gaussian bases in our DFT code, on PBE0-D3(BJ) structures, for the single steps that a search with the learned potential OrbMol-v2 found likeliest. Saddles have transition-state theory's rates, and bonds that break without one a ceiling, from rejoining at every collision. The rates are for 10 Pa of the vapour in 100 Pa of N2, and are forward ones alone, so less is lost where the products rejoin. Surfaces, chains and routes of several steps aren't counted, and can be far faster. Against 5 measured rates of silanes' and aluminium alkyls' eliminations at high pressure, the rates were off by a mean factor of 18.1 in ωB97M-V, 19.8 in PBE0-D3(BJ) and 86.0 in r²SCAN-D4. As free-energy barriers, in ωB97M-V, 8 differences between them of over 0.2 eV (0.68 on average) were 29% off, and 100% had the right sign. So ωB97M-V missed our pass mark (tenfold, with differences under 50% off and 85% right in sign). No transition metal's rate was checked, nor the slowing at low pressure. These rates aren't in the simulation.", "Ir(EtCp)(cod)": {"fastest_at_400_°C": "Ir(EtCp)(cod) → Ir(cyclo[C(CH2)CHCHCHCH])(cod) + CH3", "doubts": ["A cyclic diene can pass its hydrogens to the metal and on to another ligand, or lose them as H2, in several steps, which the total lacks."], "log10 of a ceiling on the calculated channels' forward rate per second at 200, 300 and 400 °C": {"ωB97M-V": [-18.6, -12.0, -7.3], "PBE0-D3(BJ)": [-16.9, -10.6, -6.1], "r²SCAN-D4": [-13.4, -7.7, -3.7], "ωB97M(2)": [-18.9, -12.2, -7.5]}}, "H2O": {"fastest_at_400_°C": "H2O → OH + H", "log10 of a ceiling on the calculated channels' forward rate per second at 200, 300 and 400 °C": {"ωB97M-V": [-45.4, -36.0, -29.4], "PBE0-D3(BJ)": [-44.1, -35.0, -28.5], "r²SCAN-D4": [-44.1, -34.9, -28.5], "ωB97M(2)": [-45.7, -36.3, -29.6], "CCSD(T)": [-45.7, -36.3, -29.6]}}}}, "simulated_growth": {"about": "Simulated every 25 °C. Growth is the metal's atoms a nm² in the last cycle, and counts from 0.15. It's unlimited, as in chemical vapour deposition, if it's over 30 or if a dose of the precursor by itself still deposits over a quarter as much after 200 to 1,900 s of it, on the shared steps, which lack any traps or routes that this cycle's add. That deposit may then still be changing, by tenfold or more. What one reactant deposits otherwise is named at about that share, and etching is a net loss of the metal. Such rates assume an endless supply of gas. Self-limited growth needn't be saturated, since the cycle may clear the residues that stop a reactant by itself. A window is where growth is self-limited, the metal's share of the deposit is within 9 at.% of the film's, the precursor doesn't go on depositing with its residues, and no foreign solid is named. One is named only if it's favoured at the end of every dose (in unlimited growth, of the precursor's), among the elements and the incomplete set of compounds, nearly all binary, that were calculated. The face also has to hold over one atom a nm² of each of its foreign elements, even if only in whole ligands, so a solid may be favoured within a window too. Of several, the one that gains most for each of its atoms is named, though another may be more stable. Where the cycles swing, and no solid passes that test in all of them, one that passes it in over half of them is named. All four functionals put every checked deposition from a halide, a carbonyl or RuO4 too far uphill, by about half of its enthalpy's mean size, so a lack of growth, or etching, may be false even where they agree.", "doubt": "In the model all sites are alike, and each fragment and top has the best place that was found, so on this face every site can act as the step's edge, and the terraces have no paths of their own. As the precursor lands, a ligand already lets go of much of its hold on the metal, so its binding includes that, and its first barriers aren't those of the whole molecule. Whether a search finds such a form is partly chance, and can make similar precursors' binding differ by over 2 eV. The precursor's carbon has no sink in the model's main runs, so any that stays shuts the face, and limits the growth by assumption. A lack of deposition by the precursor alone, or a window's upper end, is therefore no sign that it's stable. In the other limit, if its carbon can also become graphite with no barrier, which may be too easy, the precursor alone first goes on depositing at 375 °C in rev-vdW-DF2. Only bare C atoms and chains become graphite, so any other fragments can jam the face, and delay that by over 100 K. At 375 to 400 °C in optB88-vdW the cycles don't settle, but swing, and their mean is given. Such swings need the model's uniform layer, and may not be real.", "rev-vdW-DF2": {"outcomes": {"50 to 300 °C": "no growth of Ir, with solid C favoured", "325 °C": "no growth of Ir", "350 to 650 °C": "self-limited growth"}, "°C": [100, 150, 200, 250, 300, 350, 400], "Ir in a cycle": [0, 0, 0, 0, 0, 0.78, 1.4], "Ir from the precursor alone, with no sink for its carbon": [0, 0, 0, 0, 0, 0, 0], "Ir from the precursor alone, if its residues can form solids, and its carbon graphite, with no barrier": [0, 0, 0, 0, 0, 0, 1.5], "still_changing_in_the_last_cycle": "275 °C", "C left in broken ligands by its first dose": [21, 22, 22, 21, 21, 20, 20], "at_325_°C_where_the_cycles_give_no_growth": {"left_on_each_nm2": {"O*": 7.3, "CCHCHC(C)C*": 2.6, "CHCHC*": 1.8}, "most_limiting_step": "CCHCHC(C)C* → CCHCHCC* + C*, in the dose and purge of H2O. Its barrier on the bare face is 1.57 eV. Made ten times faster both ways, it raises the growth a few cycles later from 0.00054 to 0.0029, the most of 34 tried that pile up no residue. Over the last 20 of 200 more cycles the mean growth is 0.0016 with that haste, and 0.00048 without."}}, "r²SCAN+rVV10": {"outcomes": {"50 to 300 °C": "no growth of Ir, with solid C favoured", "325 °C": "no growth of Ir", "350 to 650 °C": "self-limited growth"}, "°C": [100, 150, 200, 250, 300, 350, 400], "Ir in a cycle": [0, 0, 0, 0, 0, 0.23, 1.4], "Ir from the precursor alone, with no sink for its carbon": [0, 0, 0, 0, 0, 0, 0], "Ir from the precursor alone, if its residues can form solids, and its carbon graphite, with no barrier": [0, 0, 0, 0, 0, 0, 1.2], "C left in broken ligands by its first dose": [20, 22, 22, 21, 21, 21, 20], "at_325_°C_where_the_cycles_give_no_growth": {"left_on_each_nm2": {"O*": 7.6, "CHCHC*": 3.0, "CCHCHC(C)C*": 1.8}, "most_limiting_step": "CHCHC* → CHC* + CH*, in the dose and purge of H2O. Its barrier on the bare face is 1.37 eV. Made ten times faster both ways, it raises the growth a few cycles later from 0.00026 to 0.0011, the most of 41 tried that pile up no residue. Over the last 20 of 200 more cycles the mean growth is 0.0011 with that haste, and 0.00014 without."}}, "optB88-vdW": {"outcomes": {"50 to 300 °C": "no growth of Ir, with solid C favoured", "325 °C": "no growth of Ir, with solid IrO2 favoured", "350 °C": "no growth of Ir", "375 to 650 °C": "self-limited growth"}, "°C": [100, 150, 200, 250, 300, 350, 400], "Ir in a cycle": [0, 0, 0, 0, 0, 0.044, 0.86], "Ir from the precursor alone, with no sink for its carbon": [0, 0, 0, 0, 0, 0, 0], "Ir from the precursor alone, if its residues can form solids, and its carbon graphite, with no barrier": [0, 0, 0, 0, 0, 0, 0.31], "where_the_layer_swings_from_cycle_to_cycle_so_that_the_last_ones'_mean_is_given": "375 to 400 °C", "C left in broken ligands by its first dose": [22, 23, 23, 22, 22, 22, 21], "at_350_°C_where_the_cycles_give_no_growth": {"left_on_each_nm2": {"O*": 5.6, "CHCHC*": 2.4, "CCHCHC(C)CC*": 1.3, "CCHCHC(C)C*": 0.3}}}, "RPBE": {"outcomes": {"50 to 75 °C": "no growth of Ir", "100 to 275 °C": "no growth of Ir, with solid C favoured", "300 to 350 °C": "no growth of Ir", "375 to 650 °C": "self-limited growth"}, "°C": [100, 150, 200, 250, 300, 350, 400], "Ir in a cycle": [0.0077, 0, 0, 0.0086, 0.014, 0.11, 0.6], "Ir from the precursor alone, with no sink for its carbon": [0, 0.02, 0, 0.0096, 0.0084, 0.0082, 0.0083], "Ir from the precursor alone, if its residues can form solids, and its carbon graphite, with no barrier": [0, 0.02, 0, 0.007, 0.0082, 0.059, 0.41], "still_changing_in_the_last_cycle": "125 to 150 and 200 °C", "C left in broken ligands by its first dose": [12, 12, 11, 11, 9.4, 7.7, 6.4], "at_350_°C_where_the_cycles_give_no_growth": {"left_on_each_nm2": {"O*": 3.5, "CCHCHC(C)CC*": 0.95}, "most_limiting_step": "CCHCHC(C)CC* → CCHCHC(C)C* + C*, in the dose and purge of H2O. Its barrier on the bare face is 1.89 eV. Made ten times faster both ways, it raises the growth a few cycles later from 0.11 to 0.48, the most of 47 tried that pile up no residue. Over the last 20 of 200 more cycles the mean growth is 0.48 with that haste, and 0.11 without."}}, "rev-vdW-DF2, if every adsorbate crowds every other": {"50 to 375 °C": "no growth of Ir, with solid C favoured", "400 to 575 °C": "self-limited growth", "600 to 650 °C": "self-limited growth, with solid C favoured"}}, "one_simulated_cycle": {"about": "Cycle 6 of rev-vdW-DF2's simulation at 375 °C, on each nm². Only the largest amounts are given.", "doses": [{"dose": "Ir(EtCp)(cod)", "gases_given_off_less_taken_up": {"H2(g)": 9.7, "CO(g)": 1.6, "Ir(EtCp)(cod)(g)": -1.3, "H2O(g)": 0.75, "CO2(g)": 0.021}, "left_after_its_purge": {"CCHCHC(C)C*": 1.4, "CHCHC*": 1.2, "CCHCHC(C)CC*": 0.79, "O*": 0.67, "C2*": 0.36, "CCHCHCC*": 0.063}}, {"dose": "H2O", "gases_given_off_less_taken_up": {"H2(g)": 42, "H2O(g)": -39, "CO2(g)": 18, "CO(g)": 0.02}, "left_after_its_purge": {"O*": 3.1}}]}, "simulated_window_up_to_400_°C": {"rev-vdW-DF2": "350 to 400 °C", "r²SCAN+rVV10": "350 to 400 °C", "optB88-vdW": "375 to 400 °C", "RPBE": "375 to 400 °C", "agreement": "All have one, and share 375 to 400 °C.", "rev-vdW-DF2, if every adsorbate crowds every other": "400 °C", "what the precursor's own deposition leaves of each window if its carbon can also become graphite with no barrier": {"rev-vdW-DF2": "350 °C", "r²SCAN+rVV10": "350 to 375 °C", "optB88-vdW": "375 °C", "RPBE": "375 °C"}, "caveat": "Within rev-vdW-DF2's window, a long dose of the precursor by itself favours solid C. It might go on decomposing on that solid, which the model can't show, so a real window may end far lower.", "solids_within_a_cycle": "At 375 °C rev-vdW-DF2 favours solid C after Ir(EtCp)(cod), by 0.72 eV an atom. The model keeps such atoms on top, for another dose to remove, so a real film may be less pure, or that solid."}}